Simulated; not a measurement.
{"defect": "a vacancy of O", "place": "2.0 Å from the electrode's outer plane at interface 1", "stack": "monoclinic ZrO₂(010) between TiN(001) electrodes", "series": ["A vacancy of O (3-fold in the interior), in a stack of monoclinic ZrO₂(010) between TiN(001) electrodes, by its depth", "A vacancy of O at the interface, for monoclinic ZrO₂ between electrodes, by the electrode", "A vacancy of O (4-fold in the interior), in a stack of monoclinic ZrO₂(010) between TiN(001) electrodes, by its depth"], "model": "The clean cell has 288 atoms and an area of 108 Å², with sides of 10.7 and 10.8 Å. It repeats the electrode and the oxide with no vacuum, so it's a shorted capacitor with two interfaces, whose outer planes of metal are 21.6 Å apart. The electrode is 5 atomic planes of rock-salt TiN(001). It's strained by +3.3% and −2.3% in the plane, to fit the oxide, which has r²SCAN's lattice. The oxide has its exact formula, with no further oxygen for the electrode. From interface 1 to 2, its planes of 8 cations have 12, 12, 16, 16, 16, 16, 13 and 11 O atoms before, between and after them. The electrode has drawn O outwards, so that the oxide's outer layers are rebuilt and have O vacancies of their own. The learned potential PET-MAD annealed its faces from 2200 K, with springs that kept the electrode whole and the layers from mixing. r²SCAN took the lowest of 3 such stacks, tried 14 local disturbances on it (none of the last round lowered it by over 0.06 eV), and relaxed its atoms and period. It is one model, and a real interface has many structures. This stack's scavenging energies on an inner site of N are for the electrode's middle plane. ", "method": "Plane-wave PAW DFT, with waves that fade out about a cutoff of 510 eV and end at 561, a shifted 2×2×1 k-mesh and 0.2 eV of Gaussian smearing, extrapolated to none. The meta-GGA r²SCAN relaxed all the atoms. The screened hybrid HSE06, the meta-GGA LAK and the GGA PBEsol are single points on its structures. Each functional's last run had a search for lower electronic states, and a free spin unless a note says otherwise. A hybrid gives the oxide the widest gap of these, and is the least suited to the metal. The learned potential PET-MAD relaxed 9 starts at this site. r²SCAN relaxed 1 of the resulting forms. Before r²SCAN's lowest form was chosen, another learned potential relaxed 64 distortions of the best so far, which gave no new form to try. The lattice is the clean stack's. Every formation energy includes r²SCAN's step to a 4×4×1 mesh, which is −0.02 eV. The oxide's band edges are its bulk's in the same functional, lined up by the potential at its inner atoms. The cell is neutral, so any charge on the defect comes from the electrodes, whose Fermi level sets it. Every value is for this cell's 9.2 × 10¹³ defects per cm², with no correction to a lone defect. Inside the oxide that density favours smaller charges, lowers a positive defect's levels and raises a negative one's. No value has vibrations or temperature.", "known_errors": "Against 10 measured barriers for electrons, in stacks with stoichiometric interfaces, HSE06 was 1.34 eV off on average (42% of their size), mostly too low. That failed our check, as it did no better between like cases than predicting no change. Against 8 measured barriers for electrons, in stacks with oxidised interfaces, HSE06 was 0.80 eV off on average (25% of their size), mostly too low. That failed our check, as it did no better between like cases than predicting no change. A defect's shift of the barrier had the measured sign in 9 of 9 cases in HSE06, as a median over sites, though 7 of those medians were under 0.1 eV. No formation energy or size of a shift was checked. Where this model's barriers differ from a real gate's, a defect inside the oxide can take another charge there, and its energy differs by about its charge times that. In r²SCAN, doubling the cell's area (at one k-point) lowered the formation energies of charged defects inside the oxide by 0.07 to 0.21 eV in HfO₂ (four cases, averaging 3.5% of their mean size) and by 0.4 to 0.5 eV in SiO₂ (three, 23%). It moved two in amorphous Al₂O₃ by −0.1 and +0.7 eV, the second of which had rebuilt the small cell's glass, and two at an interface by up to 0.06 eV. A harder search, from other random starts, agreed within 0.02 eV in 22 of 23 sampled cases, and lowered one O vacancy in a glass by 1.4 eV (23%). Both used only PET-MAD. Further starts from another learned potential lowered 5 of 50 cases by over 0.1 eV, by a median of 0.4 eV (19%) and up to 4.8, and the method says whether this case had those. No search annealed, so a lower form can still be missed, above all in a glass.", "notes": ["In PBEsol the oxide's inner atoms hold a little charge at the Fermi level, in the tails of the electrode's states or in states of their own."], "conventions": "A formation energy exchanges atoms with O₂ molecules. Edges and peaks count from the Fermi level, and the near atoms' places from the defect, with z rising through the oxide from interface 1 to 2. The barrier runs from the Fermi level to the oxide's conduction edge. The bands' shift fades towards a far electrode because the two are shorted. The barrier's shift follows that of the bands back to the nearer interface, and a positive one raises the electrode's effective work function. A peak is one in the density of Kohn–Sham states on the oxide's atoms near the defect, between −5 and +2.8 eV, and isn't a charge transition level. An orbital of both spins that lay wholly on those atoms would count as two states. The energy of moving this site's O atom elsewhere is the vacancy's formation energy plus that of the O in its new place, in a separate cell with r²SCAN's structure, so the two don't interact. A negative scavenging energy means that the electrode's interior would take it. An O that is added at the interface often takes another's site and pushes that one along it or into the oxide, so its energy depends on this model's structure.", "the_site_in_the_clean_stack_in_r²SCAN": [{"atom": "O124", "bonds_angstrom": ["Zr 1.95", "Zr 2.03", "Ti 2.07"], "bader_charge": -1.3}], "formation_energy_eV": {"HSE06": 5.93, "LAK": 5.99, "r²SCAN": 6.11, "PBEsol": 5.85}, "scavenging_energies_eV": {"on an inner site of the electrode's N in its middle plane, which is pushed towards the interface or into it": {"HSE06": 7.53, "LAK": 7.63, "r²SCAN": 7.6, "PBEsol": 7.19}, "in a vacancy of N that the electrode already has": {"HSE06": 1.95, "LAK": 1.52, "r²SCAN": 1.54, "PBEsol": 1.6}}, "electron_barrier_of_the_clean_interface_eV": {"HSE06": 0.57, "LAK": 0.39, "r²SCAN": 0.38, "PBEsol": 0.32}, "shift_of_that_barrier_eV": {"HSE06": -0.07, "LAK": -0.05, "r²SCAN": -0.06, "PBEsol": -0.05}, "agreement_of_the_functionals": {"formation_energy": "the same sign in all, with a spread of 0.26 eV, or 4% of its mean size", "shift_of_the_barrier": "the same sign in all, with a spread of 0.02 eV"}, "relaxed_structure": {"r²SCAN": {"bonds_angstrom": {"Zr130": {"O142": 2.08, "O127": 2.12, "O126": 2.18, "N106": 2.21, "O123": 2.24}, "Zr136": {"O128": 2.02, "O150": 2.05, "O145": 2.14, "O125": 2.17, "N101": 2.22}, "Ti105": {"N75": 2.05, "N101": 2.06, "N106": 2.12, "N98": 2.15, "N102": 2.16}}, "distances_across_the_vacancy_angstrom": {"Zr130–Ti105": {"now": 2.96, "clean": 3.0}, "Zr136–Ti105": {"now": 3.11, "clean": 3.12}, "Zr130–Zr136": {"now": 3.86, "clean": 3.93}}, "largest_move_of_a_host_atom_angstrom": {"within 5 Å": 0.13, "beyond": 0.03}, "near_atoms_angstrom": {"Zr130": [-1.82, 0.49, 0.27], "Zr136": [1.96, -0.27, 0.28], "Ti105": [-0.06, 0.01, -2.06], "O142": [-1.35, 0.43, 2.29], "O150": [1.57, -0.09, 2.29], "N101": [1.95, -0.42, -1.93], "O128": [2.31, 1.7, 0.02], "N106": [-2.13, 0.44, -1.93], "O126": [-2.48, -1.57, 0.07], "O125": [1.69, -2.42, 0.22], "N102": [-0.41, -2.13, -2.02], "N98": [0.23, 2.14, -2.04], "O127": [-1.91, 2.61, 0.21], "Ti104": [2.29, 1.72, -2.03], "Zr156": [0.3, 1.32, 3.29], "Ti118": [-2.39, -1.75, -2.03], "Ti113": [1.61, -2.6, -1.98], "O145": [3.93, -1.07, 0.1], "N75": [-0.1, 0.0, -4.11], "O123": [-4.04, 0.79, 0.21]}}}, "electrons": {"HSE06": {"oxide_edges_nearest_the_defect_in_the_clean_stack_eV": {"valence": -4.64, "conduction": 0.57}, "those_edges_as_the_layer_of_defects_shifts_them_eV": {"valence": -4.69, "conduction": 0.52}, "peaks_that_it_adds_in_that_gap": [{"eV": -1.31, "state": "filled", "states_on_the_near_atoms": 0.8, "mostly_on": ["Zr130", "Zr136"]}], "bader_electrons_gained_by_the_electrode": 0.43, "bader_charges": {"Zr130": 2.07, "Zr136": 2.33, "Ti105": 1.55}, "their_changes_from_the_clean_stack": {"Zr130": -0.5, "Zr136": -0.3, "Ti105": -0.37}, "spin_on_the_near_atoms_muB": 0.02, "shift_of_the_oxide's_bands_eV_by_distance_from_that_interface": {"5 Å": -0.04, "8 Å": -0.05, "11 Å": -0.05, "14 Å": -0.03, "17 Å": -0.02}}, "LAK": {"oxide_edges_nearest_the_defect_in_the_clean_stack_eV": {"valence": -3.9, "conduction": 0.39}, "those_edges_as_the_layer_of_defects_shifts_them_eV": {"valence": -3.93, "conduction": 0.36}, "peaks_that_it_adds_in_that_gap": [{"eV": -1.06, "state": "filled", "states_on_the_near_atoms": 0.9, "mostly_on": ["Zr130", "Zr136"]}], "bader_electrons_gained_by_the_electrode": 0.4, "bader_charges": {"Zr130": 2.05, "Zr136": 2.33, "Ti105": 1.58}, "their_changes_from_the_clean_stack": {"Zr130": -0.52, "Zr136": -0.31, "Ti105": -0.36}, "spin_on_the_near_atoms_muB": 0.01, "shift_of_the_oxide's_bands_eV_by_distance_from_that_interface": {"5 Å": -0.03, "8 Å": -0.04, "11 Å": -0.03, "14 Å": -0.02, "17 Å": -0.02}}, "r²SCAN": {"oxide_edges_nearest_the_defect_in_the_clean_stack_eV": {"valence": -3.78, "conduction": 0.38}, "those_edges_as_the_layer_of_defects_shifts_them_eV": {"valence": -3.81, "conduction": 0.34}, "peaks_that_it_adds_in_that_gap": [{"eV": -0.95, "state": "filled", "states_on_the_near_atoms": 0.8, "mostly_on": ["Zr130", "Zr136"]}], "bader_electrons_gained_by_the_electrode": 0.41, "bader_charges": {"Zr130": 2.04, "Zr136": 2.29, "Ti105": 1.52}, "their_changes_from_the_clean_stack": {"Zr130": -0.49, "Zr136": -0.31, "Ti105": -0.35}, "spin_on_the_near_atoms_muB": 0.01, "shift_of_the_oxide's_bands_eV_by_distance_from_that_interface": {"5 Å": -0.04, "8 Å": -0.04, "11 Å": -0.03, "14 Å": -0.03, "17 Å": -0.02}}, "PBEsol": {"oxide_edges_nearest_the_defect_in_the_clean_stack_eV": {"valence": -3.27, "conduction": 0.32}, "those_edges_as_the_layer_of_defects_shifts_them_eV": {"valence": -3.31, "conduction": 0.29}, "peaks_that_it_adds_in_that_gap": [{"eV": -0.77, "state": "filled", "states_on_the_near_atoms": 0.7, "mostly_on": ["Zr130", "Zr136"]}], "bader_electrons_gained_by_the_electrode": 0.4, "bader_charges": {"Zr130": 1.99, "Zr136": 2.18, "Ti105": 1.44}, "their_changes_from_the_clean_stack": {"Zr130": -0.43, "Zr136": -0.3, "Ti105": -0.33}, "spin_on_the_near_atoms_muB": 0.0, "shift_of_the_oxide's_bands_eV_by_distance_from_that_interface": {"5 Å": -0.03, "8 Å": -0.03, "11 Å": -0.03, "14 Å": -0.02, "17 Å": -0.01}}}, "run_times": ["search of the defect's forms with the learned potential PET-MAD, 5 runs (287 to 289 atoms): 121 to 548 s each on 16 vCPUs (AMD EPYC, Intel Xeon).", "relaxation with r²SCAN, 3 runs (287 to 288 atoms): 156 to 1,072 s each on 16 vCPUs (AMD EPYC, Intel Xeon).", "single point with r²SCAN, 11 runs (287 to 289 atoms): 542 to 1,052 s each on 32 vCPUs (AMD EPYC, Intel Xeon).", "relaxation with r²SCAN, 14 runs (288 to 289 atoms): 339 to 1,661 s each on 32 vCPUs (AMD EPYC, Intel Xeon).", "relaxations with a learned potential, and not DFT, 5 runs (287 to 289 atoms): 6 to 14 s each on one shared H100.", "single point with r²SCAN, 2 runs (287 atoms): 2,092 to 2,370 s each on 16 vCPUs (AMD EPYC).", "single point with HSE06, 2 runs (287 to 288 atoms): 275 to 288 s each on one H200.", "single point with LAK, 4 runs (288 to 289 atoms): 755 to 1,252 s each on 32 vCPUs (AMD EPYC).", "single point with LAK, 2 runs (287 atoms): 2,238 to 2,243 s each on 16 vCPUs (AMD EPYC).", "single point with PBEsol, 4 runs (288 to 289 atoms): 513 to 1,266 s each on 32 vCPUs (AMD EPYC).", "single point with PBEsol, 2 runs (287 atoms): 1,407 to 2,060 s each on 16 vCPUs (AMD EPYC, Intel Xeon).", "survey of an interstitial's places with the learned potential PET-MAD, 2 runs (289 atoms): 95 to 263 s each on 16 vCPUs (AMD EPYC).", "single point with HSE06, 4 runs (287 to 289 atoms): 211 to 316 s each on one H100."]}